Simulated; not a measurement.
{"formula": "CrFe6Ge", "space_group": "Pm-3", "property": "Bader charges", "method": {"name": "r²SCAN, with Bader's analysis of the density", "program": "our DFT code", "known_error": "In our tests on over 100 crystals, our DFT code's and VASP's mean charges of an element differed by 0.01 e in the median, and by about 0.3 e at most, in perchlorates, where our DFT code's match a calculation with all the electrons."}, "notes": ["A Bader charge is not an oxidation state: in a salt it's usually smaller, and in an alloy it also counts how the atoms share the space.", "Our own script averages the atoms' charges, and gives any maximum of the density on a bond between two like atoms of a non-metal or metalloid to those atoms.", "Electrons between the atoms, as in an electride, count as an atom's unless the density has a maximum there.", "The remaining notes are on the crystal's structure and ground state.", "r²SCAN puts the magnetic metals Cr, Fe and Co too low in energy beside many of their compounds, so one that has been made can seem unstable, most of all where that element is among its competing phases.", "r²SCAN can give a metal moments that are too large, or that the real one lacks, and can choose the wrong order."], "structure": {"cell": {"a": 4.623}, "sites": [["Cr", "1a", 0, 0, 0], ["Fe", "6f", 0.2482, 0, 0.5], ["Ge", "1b", 0.5, 0.5, 0.5]], "relaxed_in": "r²SCAN", "starting_structure": "a calculated one from the Alexandria database"}, "values": {"mean_charges_e": {"Cr": 0.44, "Fe": 0.01, "Ge": -0.51}, "mean_basin_volumes_Å3": {"Cr": 11.4, "Fe": 12.0, "Ge": 15.2}}, "ground_state": {"method": "r²SCAN", "program": "our DFT code", "energy_above_hull_meV_per_atom": 105, "magnetic_order": "ferrimagnetic"}, "run_times": {"this_property": ["Our DFT code, r²SCAN single point with Bader charges (8 atoms, 864 k-points, spin-polarised): 94 s on 4 vCPUs (Intel Xeon)."]}}